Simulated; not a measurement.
{"formula": "MoNiRh", "space_group": "Imm2", "property": "plasma frequency and Fermi velocity", "method": {"name": "r²SCAN", "program": "The DFT code and BoltzTraP2 26.3.1", "known_error": "In our tests on 28 metals, its plasma frequencies missed the measured ones by 13% in the median and were mostly too high, most of all in the magnets Fe and FeSn, at 1.7 and 2.6 times the measured."}, "notes": ["BoltzTraP2 interpolated the bands from 795 irreducible k-points. The sums over the Fermi surface are at 300 K, without spin–orbit coupling. The plasma frequency is Drude's, unscreened. All electrons are taken to have one mean free path λ, which isn't calculated. Correlations that make electrons heavier are left out."], "structure": {"cell": {"a": 2.683, "b": 3.719, "c": 7.939}, "sites": [["Mo", "2a", 0, 0, 0], ["Ni", "2a", 0, 0, 0.3366], ["Rh", "2a", 0, 0, 0.6724]], "relaxed_in": "r²SCAN", "starting_structure": "a calculated one from the Alexandria database"}, "values": {"plasma_frequency_eV": 6.0, "rms_fermi_velocity_1e5_m_per_s": 5.08, "resistivity_times_mean_free_path_1e-16_ohm_m2": 7.32, "lowest_plasma_frequency_eV": 4.3, "highest_plasma_frequency_eV": 7.58, "resistivity_times_mean_free_path_along_best_axis_1e-16_ohm_m2": 4.57, "resistivity_times_mean_free_path_along_worst_axis_1e-16_ohm_m2": 15.7}, "ground_state": {"method": "r²SCAN", "program": "dft", "energy_above_hull_meV_per_atom": 19, "magnetic_order": "none"}, "notes_on_the_results": {"notes": ["The plasma frequency is 7.58 eV along a, 5.65 along b and 4.30 along c, with a root mean square of 6.00. On their own k-mesh, these sums have 0.70 states per eV and atom at the Fermi level.", "The resistivity times λ is 4.57 × 10⁻¹⁶ Ω m² along a, 7.82 along b and 15.7 along c, with a harmonic mean of 7.32."]}, "run_times": {"this_property": ["r²SCAN single point with band energies, 3 runs (3 atoms, 1,125 k-points): from 14 s (bands at 308 k-points) to 18 s (bands at 795 k-points) on 4 vCPUs (AMD EPYC), summing to 48 s.", "BoltzTraP2, band interpolation and Boltzmann transport, 2 runs (3 atoms, 4 bands): 10 s (308 irreducible k-points) and 14 s (795 irreducible k-points) on 4 vCPUs (AMD EPYC).", "Together these used 4.8 vCPU-minutes."]}}